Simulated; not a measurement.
{"material": "amorphous SiO₂/largely crystalline HfO₂ with an oxide layer of 75% La and 25% Tc", "family": "dipole layers between amorphous silica and largely crystalline hafnia", "design": {"dopant": "La", "codopant": "Tc", "share": 25}, "added_cations_1e14_per_cm2": {"La": 5.44, "Tc": 1.81}, "method": "Learned potentials made this structure. NEP89 quenched the two films, and PET-MAD relaxed them, and then, with every mass set to 25 u, melted the middle of the stack at 5000 K, held it at 3200 K for 4.5 ps, cooled it to 1400 K in 9 ps and then to 100 K, and relaxed it. r²SCAN at 500 eV (PAW, Γ point, dipole correction) then relaxed it for up to 12 steps, towards 0.12 eV/Å. Atoms tagged 0 stayed where the potentials put them, and those tagged 2 moved as one body. The undoped stacks' and crystalline oxides' values were calculated beforehand in the DFT code, with the same PAW files. A threshold shift is the vacuum step of a blank, which is the same stack with a layer of HfO₂, less this stack's. In trials with Tc alone, no chain of bonds joined the silica to the hafnia in 8 of 11 cells. The shift of such a cell is that of two separate faces with the oxide between them, and not of a bonded gate stack.", "check_against_measurements": "This method missed its check: for six elements, differences between mean shifts were 0.32 V off, where 0.25 was allowed and predicting no change gives 0.44. That supports a large change's direction, and not its size. The other quantities are unchecked. No measured shift was compared for Tc.", "limits": "There is no silicon channel, gate metal or fixed charge, and the layer was put at the interface by hand. The potentials have no explicit long-range electrostatics. PET-MAD's energies favour large dipoles more than r²SCAN's do, so it probably exaggerates differences between layers. The slab's free faces can set its gap. The melt's height is fixed by an assumed volume for each oxide, which the added thickness mostly repeats.", "note": "This is one small glass. Its step scatters from glass to glass by 0.6 to 1.2 V, depending on the layer, so only the mean of many is a prediction. A state's shares are as the DFT code divides it among the atoms, and another division would give other shares.", "zero_of_the_shifts": "The blank only adds HfO₂ to HfO₂, which should shift nothing, yet its vacuum step lies 0.26 ± 0.05 V from that of the stack with no layer, for an unknown cause. So the zero of these shifts is unsure by about that much, and those from the blank were mostly more negative than the measured ones.", "threshold_shift_of_all_cells_V": {"mean": -0.511, "standard_error": 0.071, "cells": 113, "mean_from_the_stack_with_no_layer": -0.247}, "r2SCAN": {"vacuum_step_hafnia_less_silica_eV": -0.582, "slab_gap_eV": 1.427, "highest_filled_state_shares": {"Si": 0.0, "O": 0.95, "Hf": 0.05, "La": 0.0, "Tc": 0.0}, "lowest_empty_state_shares": {"Si": 0.0, "O": 0.5, "Hf": 0.02, "La": 0.01, "Tc": 0.47}, "threshold_shift_V": -0.946, "largest_force_left_eV_per_angstrom": 0.092, "dopants": {"La": {"effective_coordination_number": 4.77, "oxygen_bond_angstrom": 2.4, "share_of_its_oxygens_on_Si": 0.36, "share_of_its_oxygens_on_Hf": 0.6}, "Tc": {"effective_coordination_number": 4.12, "oxygen_bond_angstrom": 1.746, "share_of_its_oxygens_on_Si": 0.0, "share_of_its_oxygens_on_Hf": 0.5}}, "Si_O_Si_bridges": 44, "oxygens_on_one_Si": 8, "O_O_bonds": 0}, "structure_from_the_learned_potentials": {"cell_angstrom": [10.5, 10.5, 30.0], "elements": "Si O O O O O O O O O Si O Si O O Si Si Si O O O O Si O O O O O Si O O Si O O O Si Si O O O O O O O O Si O Si O O Si Si Si O Si Si Si Si O O Si O O Si O O O Si O O Si O O O Hf Hf Hf O O Hf Hf O O O O Hf O O O Hf O O Hf O O O Hf O O Hf Hf Hf O Hf O O O O Hf O Hf O O O Hf Hf O O O O Hf O Hf O Hf O O O O Hf O O O O O O O Hf O O O O Hf Hf La O O O O O O La La O O La O O Tc O La O O O O Tc O La", "tags": "101111111000101100001001001001001111110001001000101111111000110011000111211211111111222211121212121221211221222221112122212122121222112111211222111111111111111111111111", "positions_angstrom": [[8.357, 5.728, 10.933], [1.604, 3.578, 8.494], [9.043, 1.897, 9.102], [9.547, 6.102, 12.002], [1.711, 5.418, 12.038], [8.397, 10.098, 10.046], [9.19, 10.127, 12.622], [10.338, 4.224, 13.667], [6.588, 0.395, 11.77], [5.848, 6.997, 8.857], [1.526, 3.075, 6.961], [8.261, 9.441, 5.23], [9.37, 2.755, 10.426], [1.726, 1.472, 6.895], [2.204, 8.131, 12.518], [1.544, 8.073, 14.031], [8.939, 3.014, 5.876], [4.393, 4.19, 6.903], [9.164, 0.213, 7.353], [5.529, 4.785, 5.844], [0.466, 2.966, 10.675], [5.599, 0.946, 6.058], [9.341, 0.075, 5.735], [0.556, 6.736, 13.981], [7.541, 5.536, 7.414], [2.897, 3.779, 6.297], [2.654, 1.445, 9.849], [0.413, 10.182, 5.473], [8.28, 0.438, 8.673], [0.428, 9.252, 14.284], [4.138, 5.215, 8.136], [7.196, 8.347, 5.862], [3.473, 6.399, 10.257], [7.872, 8.481, 15.846], [8.733, 1.883, 11.624], [10.455, 0.156, 13.542], [3.032, 9.216, 8.55], [3.592, 2.162, 12.834], [1.435, 9.415, 7.713], [3.192, 10.084, 5.825], [8.231, 4.339, 5.172], [9.975, 1.205, 14.682], [5.116, 2.912, 7.599], [6.744, 0.899, 8.388], [8.375, 6.706, 9.623], [7.1, 5.345, 5.854], [7.702, 2.66, 6.899], [7.386, 6.855, 8.358], [3.421, 7.727, 8.041], [7.171, 6.848, 5.174], [3.166, 5.233, 11.365], [4.264, 6.616, 8.853], [1.912, 2.847, 9.919], [8.608, 4.209, 10.44], [3.484, 8.776, 11.756], [0.34, 5.516, 12.877], [8.158, 0.341, 11.552], [1.708, 10.411, 6.457], [7.702, 8.119, 7.391], [9.097, 1.572, 5.084], [2.829, 0.872, 13.386], [6.905, 6.005, 11.63], [4.488, 10.1, 8.054], [6.295, 1.896, 7.196], [3.152, 9.178, 10.182], [3.102, 3.793, 10.626], [5.653, 8.899, 5.88], [4.717, 10.113, 6.445], [10.487, 3.394, 6.387], [4.854, 7.904, 11.959], [5.602, 6.524, 12.507], [4.448, 5.352, 12.361], [4.65, 5.942, 24.916], [8.934, 0.592, 18.992], [5.198, 5.995, 19.357], [6.088, 9.446, 23.389], [10.302, 2.281, 19.259], [8.724, 3.726, 18.513], [1.018, 9.486, 21.25], [7.674, 0.648, 20.739], [2.268, 7.824, 20.824], [1.178, 7.908, 19.173], [6.267, 2.49, 21.209], [1.419, 5.952, 21.221], [2.208, 5.944, 24.865], [0.838, 2.445, 23.384], [9.9, 9.444, 24.916], [4.974, 0.695, 23.098], [1.832, 3.591, 15.671], [4.94, 2.473, 19.579], [9.002, 7.9, 18.996], [10.223, 7.695, 23.101], [4.984, 9.428, 19.498], [4.975, 7.694, 23.102], [6.972, 5.146, 16.568], [10.224, 4.195, 23.1], [10.276, 9.416, 19.436], [2.208, 2.445, 24.857], [8.834, 5.813, 20.539], [8.754, 4.193, 24.493], [6.091, 2.444, 23.394], [7.704, 4.198, 20.794], [9.9, 5.944, 24.915], [7.753, 7.696, 20.657], [1.01, 2.375, 21.236], [4.974, 4.193, 23.101], [2.25, 0.692, 22.902], [0.12, 9.615, 17.337], [0.839, 5.945, 23.39], [2.208, 9.448, 24.862], [3.502, 4.192, 24.49], [7.459, 2.447, 24.872], [7.502, 4.19, 22.909], [1.084, 0.666, 19.257], [2.211, 4.08, 20.808], [10.257, 3.288, 15.534], [7.502, 0.7, 22.909], [0.927, 3.997, 19.254], [7.501, 7.694, 22.908], [4.649, 9.444, 24.913], [3.502, 0.693, 24.487], [6.347, 5.919, 21.225], [6.088, 5.943, 23.391], [3.927, 4.504, 19.908], [3.503, 7.693, 24.491], [7.459, 9.448, 24.862], [6.339, 9.388, 21.238], [2.252, 4.196, 22.903], [6.347, 7.769, 19.175], [8.753, 7.694, 24.492], [9.902, 2.443, 24.913], [10.223, 0.694, 23.098], [3.548, 9.564, 20.924], [0.034, 2.18, 17.226], [4.649, 2.442, 24.916], [3.552, 2.394, 21.05], [8.822, 2.468, 20.771], [2.425, 0.732, 20.779], [7.459, 5.945, 24.864], [3.94, 7.371, 19.95], [2.038, 5.735, 17.235], [2.251, 7.694, 22.907], [0.839, 9.444, 23.388], [8.754, 0.694, 24.492], [8.491, 6.736, 14.903], [3.717, 10.216, 12.486], [2.665, 8.077, 15.163], [4.28, 9.155, 17.603], [1.283, 0.721, 12.799], [6.392, 4.192, 19.163], [8.243, 2.764, 16.012], [4.824, 7.581, 15.969], [2.325, 10.472, 17.05], [9.76, 5.103, 16.288], [3.74, 3.338, 17.56], [10.325, 5.998, 18.544], [6.16, 6.762, 13.997], [8.845, 9.459, 20.979], [3.046, 4.546, 16.52], [3.961, 5.126, 15.199], [8.811, 0.036, 16.559], [2.855, 0.603, 14.958], [6.174, 0.657, 19.389], [4.612, 5.951, 17.483], [3.7, 0.863, 19.052], [7.361, 3.658, 17.308], [6.158, 2.434, 17.427], [4.682, 1.523, 11.013]]}, "structure_after_r2SCAN": {"cell_angstrom": [10.5, 10.5, 30.0], "elements": "Si O O O O O O O O O Si O Si O O Si Si Si O O O O Si O O O O O Si O O Si O O O Si Si O O O O O O O O Si O Si O O Si Si Si O Si Si Si Si O O Si O O Si O O O Si O O Si O O O Hf Hf Hf O O Hf Hf O O O O Hf O O O Hf O O Hf O O O Hf O O Hf Hf Hf O Hf O O O O Hf O Hf O O O Hf Hf O O O O Hf O Hf O Hf O O O O Hf O O O O O O O Hf O O O O Hf Hf La O O O O O O La La O O La O O Tc O La O O O O Tc O La", "tags": "101111111000101100001001001001001111110001001000101111111000110011000111211211111111222211121212121221211221222221112122212122121222112111211222111111111111111111111111", "positions_angstrom": [[8.266, 5.659, 10.9], [1.604, 3.578, 8.494], [9.032, 1.873, 9.114], [9.388, 6.073, 12.017], [1.556, 5.386, 11.853], [8.349, 10.04, 10.002], [9.053, 9.918, 12.546], [10.24, 4.064, 13.45], [6.519, 0.354, 11.738], [5.848, 6.997, 8.857], [1.526, 3.075, 6.961], [8.261, 9.441, 5.23], [9.351, 2.688, 10.464], [1.726, 1.472, 6.895], [2.152, 8.018, 12.43], [1.467, 7.923, 13.922], [8.939, 3.014, 5.876], [4.393, 4.19, 6.903], [9.164, 0.213, 7.353], [5.529, 4.785, 5.844], [0.444, 2.91, 10.667], [5.599, 0.946, 6.058], [9.341, 0.075, 5.735], [0.51, 6.576, 13.908], [7.541, 5.536, 7.414], [2.897, 3.779, 6.297], [2.62, 1.405, 9.797], [0.413, 10.182, 5.473], [8.28, 0.438, 8.673], [0.334, 9.097, 14.174], [4.138, 5.215, 8.136], [7.196, 8.347, 5.862], [3.419, 6.388, 10.202], [7.297, 8.378, 15.702], [8.738, 1.752, 11.628], [10.325, -0.01, 13.428], [3.028, 9.212, 8.53], [3.39, 2.083, 12.803], [1.435, 9.415, 7.713], [3.192, 10.084, 5.825], [8.231, 4.339, 5.172], [9.764, 1.054, 14.505], [5.116, 2.912, 7.599], [6.744, 0.899, 8.388], [8.374, 6.654, 9.613], [7.1, 5.345, 5.854], [7.702, 2.66, 6.899], [7.386, 6.855, 8.358], [3.435, 7.735, 7.997], [7.171, 6.848, 5.174], [3.057, 5.215, 11.283], [4.259, 6.624, 8.828], [1.88, 2.806, 9.899], [8.552, 4.124, 10.476], [3.432, 8.717, 11.718], [0.228, 5.416, 12.77], [8.082, 0.243, 11.507], [1.708, 10.411, 6.457], [7.702, 8.119, 7.391], [9.097, 1.572, 5.084], [2.644, 0.77, 13.317], [6.754, 5.883, 11.466], [4.488, 10.1, 8.054], [6.295, 1.896, 7.196], [3.126, 9.147, 10.154], [3.063, 3.752, 10.599], [5.653, 8.899, 5.88], [4.717, 10.113, 6.445], [10.487, 3.394, 6.387], [4.816, 7.861, 11.917], [5.512, 6.434, 12.403], [4.302, 5.326, 12.319], [4.11, 5.674, 24.606], [8.432, 0.347, 18.704], [4.711, 5.732, 19.144], [5.549, 9.178, 23.079], [9.824, 2.005, 18.999], [8.26, 3.509, 18.176], [0.485, 9.215, 20.934], [7.153, 0.4, 20.438], [1.776, 7.585, 20.513], [0.777, 7.76, 18.799], [5.741, 2.228, 20.911], [0.889, 5.705, 20.839], [1.668, 5.676, 24.554], [0.298, 2.177, 23.074], [9.361, 9.176, 24.605], [4.434, 0.427, 22.788], [1.498, 3.321, 15.578], [4.422, 2.191, 19.248], [8.569, 7.57, 18.749], [9.683, 7.427, 22.791], [4.489, 9.185, 19.263], [4.435, 7.425, 22.792], [6.602, 5.091, 16.378], [9.684, 3.927, 22.79], [9.752, 9.162, 19.108], [1.668, 2.177, 24.547], [8.324, 5.511, 20.266], [8.215, 3.925, 24.182], [5.552, 2.176, 23.084], [7.167, 3.918, 20.514], [9.361, 5.676, 24.605], [7.276, 7.411, 20.36], [0.487, 2.091, 20.927], [4.434, 3.925, 22.791], [1.71, 0.424, 22.592], [-0.499, 9.339, 16.998], [0.3, 5.677, 23.079], [1.668, 9.18, 24.552], [2.962, 3.924, 24.18], [6.919, 2.179, 24.561], [6.962, 3.922, 22.598], [0.581, 0.39, 18.915], [1.713, 3.81, 20.519], [10.0, 3.137, 15.299], [6.962, 0.432, 22.598], [0.489, 3.685, 18.932], [6.961, 7.426, 22.598], [4.109, 9.175, 24.603], [2.962, 0.424, 24.177], [5.845, 5.664, 20.938], [5.549, 5.675, 23.081], [3.438, 4.311, 19.734], [2.963, 7.425, 24.181], [6.919, 9.18, 24.552], [5.826, 9.143, 20.923], [1.712, 3.928, 22.593], [5.892, 7.487, 18.867], [8.214, 7.426, 24.181], [9.363, 2.175, 24.602], [9.683, 0.426, 22.787], [3.035, 9.3, 20.69], [-0.569, 1.975, 16.969], [4.11, 2.174, 24.606], [3.024, 2.122, 20.696], [8.303, 2.221, 20.452], [1.9, 0.449, 20.466], [6.919, 5.677, 24.554], [3.459, 7.167, 19.63], [1.666, 5.521, 16.985], [1.712, 7.426, 22.597], [0.299, 9.176, 23.078], [8.215, 0.426, 24.182], [8.374, 6.764, 14.817], [3.62, 10.143, 12.477], [2.543, 7.962, 15.09], [3.972, 8.901, 17.331], [1.131, 0.562, 12.656], [5.903, 3.913, 18.842], [7.856, 2.776, 15.602], [4.826, 7.369, 15.892], [1.906, 9.918, 16.748], [9.461, 4.958, 16.045], [3.396, 3.106, 17.428], [9.972, 5.741, 18.365], [6.125, 6.581, 13.869], [8.318, 9.204, 20.657], [2.746, 4.344, 16.358], [3.623, 4.829, 14.985], [8.304, -0.009, 16.295], [2.583, 0.485, 14.876], [5.691, 0.443, 19.056], [4.184, 5.653, 17.25], [3.213, 0.512, 18.782], [6.972, 3.512, 16.95], [5.791, 2.278, 16.978], [4.606, 1.508, 11.041]]}, "run_times": ["melt and quench of 2 cells with the learned potential PET-MAD, 64 runs (168 atoms): 2,134 to 11,784 s each on 4 vCPUs (AMD EPYC, Intel Xeon).", "r²SCAN relaxation, 128 runs (168 atoms): 155 to 1,141 s each on 16 vCPUs (AMD EPYC, Intel Xeon).", "HSE06 single point, 4 runs (168 atoms): 984 to 2,833 s each on 16 vCPUs (AMD EPYC, Intel Xeon)."]}